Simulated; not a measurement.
{"formula": "SrSb2", "space_group": "P2_1/m", "property": "surface energy and work function", "of": {"face": "(0 0 1)", "termination": "Sb, with Sr at 0.95 Å beneath it as cut"}, "method": {"name": "r²SCAN+rVV10 on a slab", "program": "dft", "known_error": "In our r²SCAN tests, work functions were 0.2 eV too low on average and up to 0.7 (37 faces of 16 crystals), and five elements' mean surface energies within 21% of measurement; compounds' are untested."}, "notes": ["The surface stress is rough: in our test on one face of a metal, it went from 0.8 to 1.9 N/m with the mesh and the thickness.", "The slab is bare and stoichiometric. A learned potential (PET-OMat) chose its cut and starting positions, from which r²SCAN+rVV10 relaxed it. A reconstruction may have been missed, and no other thickness was tried.", "The values leave out spin–orbit coupling."], "caution": "Some of these results are doubtful; see the notes after them.", "values": {"surface_energy_J_per_m2": 0.68, "work_function_eV": 2.97, "tensile_surface_stress_averaged_over_directions_N_per_m": -1.6, "outer_atoms_move_out_from_slab_middle_A": {"Sb": -0.44}}, "structure": {"cell": {"a": 4.908, "b": 4.296, "c": 9.224, "beta": 100.86}, "sites": [["Sr", "2e", 0.1016, 0.25, 0.2145], ["Sb", "2e", 0.4371, 0.25, 0.8909], ["Sb", "2e", 0.6883, 0.25, 0.4808]], "relaxed_in": "r²SCAN+rVV10", "starting_structure": "a calculated one from the Materials Project", "slab": {"atoms": 12, "thickness_A": 18.1, "surface_cell": {"a": 4.3, "b": 4.91, "gamma": 90.0}}}, "ground_state": {"method": "r²SCAN+rVV10", "program": "dft", "energy_above_hull_meV_per_atom": 0, "magnetic_order": "none"}, "notes_on_the_results": {"notes": ["Relaxing forms new Sb–Sb bonds of 2.82 Å in place of severed ones.", "It moves Sb atoms by up to 1.5 Å, so the values are of a face that has rearranged, and may no longer end as it was cut.", "The cut breaks 9.5 Sb–Sb (2.93 Å) and 9.5 Sr–Sb (3.67 Å) bonds per nm², besides 9.5 Sr–Sb (3.98 Å) contacts, for the two new faces together.", "Another cut of this face, which the learned potential puts about as low or lower, wasn't calculated to the end or failed a check.", "The remaining notes are on the crystal's structure and ground state.", "Learned potentials relaxed some other structures of this formula and put them higher, and DFT didn't calculate them, so one may still be lower.", "The ground state's bands, in r²SCAN+rVV10, touch or overlap only slightly, and that functional can close a real gap."]}, "run_times": {"this_property": ["The learned potential PET-OMat, first guess at the structure, which DFT may not use (6 atoms): 8 s on 4 vCPUs (Intel Xeon).", "The learned potential PET-OMat, screening and relaxations of candidate slabs, 3 runs (at most 128 atoms): from 23 s (1 face) to 2.2 min (14 faces) on 16 vCPUs, summing to 3.1 min.", "r²SCAN+rVV10 relaxation in a fixed cell, 4 runs (cell with vacuum): from 21 s (12 atoms, 72 k-points, 7 steps) to 2.3 min (24 atoms, 36 k-points, 8 steps) on 16 vCPUs (AMD EPYC), summing to 3.9 min.", "r²SCAN+rVV10 single point, 8 runs: from 11 s (6 atoms, 1,092 k-points) to 2.2 min (24 atoms, 81 k-points, cell with vacuum) on 16 vCPUs (AMD EPYC), summing to 4.7 min.", "r²SCAN+rVV10 single point with band energies (18 atoms, 78 k-points, bands at 21 k-points, cell with vacuum): 31 s on 16 vCPUs (AMD EPYC).", "Together these used 3.3 vCPU-hours.", "These runs were for 4 cuts of its faces together."]}}